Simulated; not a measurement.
{"formula": "Ba6Bi2NSe", "space_group": "P2_1/c", "property": "band gap", "method": {"name": "HSE06, without phonons or spin–orbit coupling", "program": "dft", "known_error": "In our tests HSE06 left no gap in two magnets that are measured to have one of about 1 eV or more."}, "notes": ["The calculation keeps the crystal's symmetry, so it could miss a gap that needs orbitals or charges to order, or atoms to pair."], "caution": "The crystal's structure or ground state is in some doubt; see the notes after the results.", "values": {"band_gap_eV": 0.0}, "structure": {"cell": {"a": 7.769, "b": 8.682, "c": 13.831, "beta": 124.01}, "sites": [["Ba", "4e", 0.1238, 0.2169, 0.4532], ["Ba", "4e", 0.2472, 0.6773, 0.4545], ["Ba", "4e", 0.3183, 0.0274, 0.2295], ["Bi", "4e", 0.2103, 0.0801, 0.7476], ["N", "2a", 0, 0, 0], ["Se", "2d", 0.5, 0, 0.5]], "relaxed_in": "r²SCAN+rVV10", "starting_structure": "a calculated one from the Alexandria database"}, "ground_state": {"method": "r²SCAN+rVV10", "program": "dft", "energy_above_hull_meV_per_atom": 102, "band_gap_eV": 0.0, "band_gap_with_spin_orbit_eV": 0.0, "magnetic_order": "ferromagnetic", "kind_of_order_is_decided_in_this_method": false}, "notes_on_the_results": {"notes": ["Neither spin has a gap at the Fermi level in HSE06.", "The remaining notes are on the crystal's structure and ground state.", "The magnetic order is undecided, since the lowest states are too close to rank with confidence. DFT often gives a metal weak moments that the real one lacks, so this one's may not be real."]}, "run_times": {"this_property": ["HSE06 single point with band energies (20 atoms, 18 k-points, bands at 12 k-points, spin-polarised): 2.3 min on 32 vCPUs (Intel Xeon)."]}}